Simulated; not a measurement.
{"formula": "Na2OsO4", "space_group": "P-62m", "property": "band gap", "method": {"name": "HSE06, without phonons or spin–orbit coupling, but for the values that name the coupling", "program": "dft"}, "notes": ["HSE06's band edges were sought on its k-mesh, at points where the ground state's bands lie at or near their edges, and where its own levels pointed to a narrower gap. So a place that symmetry doesn't fix is usually taken from those bands, and is only rough.", "The change that spin–orbit coupling makes to the gap is from HSE06 made self-consistent with it.", "Coordinates of k are in the reciprocal axes of the conventional cell.", "The remaining notes are on the crystal's structure and ground state.", "A real form can lie above another if it is made at high pressure or temperature. DFT can also misrank two forms, as r²SCAN puts rutile above anatase, and hcp Co above bcc."], "caution": "The crystal's structure or ground state is in some doubt; see the notes after the results.", "values": {"band_gap_eV": 1.77, "gap_type": "indirect", "valence_top_at": "near k = (0, 0, 0.22)", "conduction_bottom_at": "L", "least_direct_gap_eV": 1.92, "least_direct_gap_at": "near k = (0, 0, 0.24)", "band_gap_with_spin_orbit_eV": 1.8, "least_direct_gap_with_spin_orbit_eV": 1.87}, "structure": {"cell": {"a": 9.495, "c": 3.159}, "sites": [["Na", "1a", 0, 0, 0], ["Na", "2d", "1/3", "2/3", 0.5], ["Na", "3g", 0.3049, 0, 0.5], ["Os", "3f", 0.6703, 0, 0], ["O", "3g", 0.5425, 0, 0.5], ["O", "3g", 0.8064, 0, 0.5], ["O", "6j", 0.2159, 0.4325, 0]], "relaxed_in": "r²SCAN", "starting_structure": "a calculated one from the Materials Project"}, "ground_state": {"method": "r²SCAN", "program": "dft", "energy_above_hull_meV_per_atom": 10, "band_gap_eV": 0.52, "band_gap_with_spin_orbit_eV": 0.52, "magnetic_order": "none"}, "notes_on_the_results": {"notes": ["The remaining notes are on the crystal's structure and ground state.", "The crystal lies 10 meV per atom above another structure of this formula, one built by analogy with a form of Na₂UO₄, in space group Pba2."], "on_the_method": {"known_error": "In our tests on 13 compounds of Ru, Rh or Os without moments, to which it gave under 2.3 eV, HSE06's gap was always wider than the measured one, by 0.35 eV on average."}}, "run_times": {"this_property": ["HSE06 single point with band energies, 2 runs (21 atoms): 35 s (24 k-points, bands at 3 k-points) and 59 s (81 k-points, bands at 5 k-points) on 16 vCPUs (AMD EPYC).", "HSE06+SOC single point with band energies (21 atoms, 24 k-points, bands at 3 k-points): 2.7 min on 32 vCPUs (AMD EPYC).", "Together these used 1.8 vCPU-hours."]}}